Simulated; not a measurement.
{"material": "amorphous Ti₇₃Al₂₇ oxide", "family": "amorphous high-κ oxides", "design": {"base": "Ti", "second": "Al", "second_percent": 27, "third": null, "third_percent": 0, "fourth": null, "fourth_percent": 0, "nitrogen": 0}, "nominal_atomic_percent": {"Al": 9.42, "O": 65.1, "Ti": 25.48}, "method": "The learned potential PET-MAD-S 1.6 cooled 6 melts of about 102 atoms (starting temperature 3000 to 3300 K) at 67 to 74 K/ps, with its pressure corrected to DFT's, to 45% of their starting temperature, and then to 300 K in a few ps. r²SCAN+rVV10 then relaxed each glass's atoms and volume at 0 K. Springs kept the hot anions from pairing. So fast a quench leaves more disorder than a real glass has, and the composition may really crystallise or unmix. VASP then calculated the cells in r²SCAN+rVV10 at one k-point, without spin. A learned potential proposes how the ions follow a strain or a field, and directions in which it slides are pinned. That can leave one cell's modulus a fifth too high. The moduli are Voigt's averages, an upper bound. Neighbours are counted within 1.32 times the cation's usual distance to its three nearest anions, and their means are over the cations. The mean bond length averages each kind of bond's median. The formation energy is from the elements' crystals and molecules, with no correction. The electrons' responses are plain r²SCAN's. The spectrum is of independent electrons on a finer mesh, with the empty bands raised by HSE06's shift. Tauc's line is fitted where α is 30,000 to 200,000 per cm, and no gap is given where it ends well below the cells' lowest transitions. The index is at 633 nm, from ε∞ in a finite field, with that spectrum's dispersion.", "check_against_measurements": {"summary": "Against measurements on dense films and bulk glasses of oxides and oxynitrides, this method's mean error, and its root-mean-square error in a change, were: density 1% low and 5% (45 cases); Young's modulus 18% low and 21% (29 cases); index 1% high and 3% (34 cases); dielectric constant κ 3% low and 37% (76 cases); Tauc gap 13% low and 23% (31 cases, and 1 with no value). Over amorphous materials of all sorts, they were 1% high and 2% for 50 bond lengths, and 1% high and 13% for 53 coordination numbers. No formation energy or thermal conductivity was compared.", "properties": {"density": {"bar": "met", "least_change_taken_as_resolved": "12%"}, "Young's modulus": {"bar": "missed, with an error in a change of 21% (23% among films), against a bar of 11% and 64% for predicting no change", "least_change_taken_as_resolved": "26%"}, "refractive index": {"bar": "missed, with an error in a change of 4.1% among films, against a bar of 3.5% and 19% for predicting no change", "least_change_taken_as_resolved": "7%"}, "dielectric constant κ": {"bar": "missed, with an error in a change of 37% (45% among films), against a bar of 15% and 90% for predicting no change", "least_change_taken_as_resolved": "57%"}, "Tauc gap": {"bar": "missed, with an error in a change of 23%, against a bar of 9% and 39% for predicting no change", "least_change_taken_as_resolved": "26%"}, "mean bond length": {"bar": "missed, with an error in a change of 2.7% among films, against a bar of 2% and 22% for predicting no change", "least_change_taken_as_resolved": "4%"}, "mean coordination number": {"bar": "missed, with an error in a change of 13% (15% among films), against a bar of 10% and 69% for predicting no change", "least_change_taken_as_resolved": "17%"}}}, "density_g_per_cm3": {"mean": 3.783, "standard_error": 0.027, "cells": 5}, "youngs_modulus_gpa": {"mean": 130.738, "standard_error": 4.651, "cells": 5}, "refractive_index": {"mean": 2.268, "standard_error": 0.008, "cells": 4}, "static_dielectric_constant": {"mean": 26.034, "standard_error": 1.567, "cells": 4}, "tauc_gap_ev": {"mean": 4.031, "standard_error": 0.041, "cells": 4}, "mean_coordination": {"mean": 5.412, "standard_error": 0.045, "cells": 5}, "mean_bond_length_angstrom": {"mean": 1.914, "standard_error": 0.006, "cells": 5}, "formation_energy_ev_per_atom": {"mean": -3.266, "standard_error": 0.004, "cells": 5}, "neighbours": {"Al": {"O": {"number": 4.792, "median_distance_angstrom": 1.814}}, "O": {"Al": {"number": 0.697, "median_distance_angstrom": 1.814}, "Ti": {"number": 2.206, "median_distance_angstrom": 1.946}}, "Ti": {"O": {"number": 5.643, "median_distance_angstrom": 1.946}}}, "spectrum": {"note": "Near and below the gap it includes the defect states that so fast a quench leaves.", "photon_energy_ev": [3.0, 3.5, 4.0, 4.5, 5.0, 5.5, 6.0, 6.5, 7.0], "epsilon_2": [0.0, 0.0, 0.026, 0.969, 3.285, 5.318, 6.126, 5.865, 5.368]}, "notes_on_the_results": {"remarks": ["Cell 6 gave no relaxation. The relaxation stalled.", "HSE06's highest filled and lowest empty levels at Γ, which may be a defect's, lie 4.03, 4.19, 3.85, 4.22 eV apart in the cells. It puts the six levels on each side of the gap 1.21 eV further apart, on average, than r²SCAN does.", "Tauc's line is fitted to the cells' mean r²SCAN spectrum of independent electrons, raised by that much, where α is 30,000 to 200,000 cm⁻¹. α first reaches 10,000 cm⁻¹ at 4.20 eV and 100,000 cm⁻¹ at 4.60 eV.", "The cells' own indices are 2.266, 2.288, 2.249, 2.267, and those cells' mean density is 3.801 g/cm³."]}, "run_times": ["melt and quench on the learned potential PET-MAD-S 1.6 (with VASP's single points, to correct its pressure), 6 runs (98 to 103 atoms): 7,047 to 8,374 s each on 4 vCPUs (AMD EPYC).", "r²SCAN+rVV10 relaxation in VASP, 6 runs (98 to 103 atoms): 592 to 7,464 s each on 16 vCPUs (AMD EPYC, Intel Xeon).", "r²SCAN response to a field in VASP, 4 runs (98 to 103 atoms): 1,098 to 1,716 s each on 16 vCPUs (AMD EPYC).", "r²SCAN+rVV10 force constants in VASP, 4 runs (98 to 103 atoms): 522 to 2,544 s each on 16 vCPUs (AMD EPYC, Intel Xeon).", "r²SCAN+rVV10 elastic constants in VASP, 5 runs (98 to 103 atoms): 2,195 to 3,180 s each on 16 vCPUs (AMD EPYC).", "HSE06 levels in VASP, 4 runs (98 to 103 atoms): 186 to 280 s each on 16 vCPUs (AMD EPYC).", "r²SCAN optical spectrum in VASP, 4 runs (98 to 103 atoms): 515 to 836 s each on 16 vCPUs (AMD EPYC)."]}